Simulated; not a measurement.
{"formula": "V5Rh6Zn", "space_group": "Immm", "property": "Bader charges", "method": {"name": "r²SCAN, with Bader's analysis of the density", "program": "our DFT code", "known_error": "In our tests on over 100 crystals, our DFT code's and VASP's mean charges of an element differed by 0.01 e in the median, and by about 0.3 e at most, in perchlorates, where our DFT code's match a calculation with all the electrons."}, "notes": ["Sites are numbered by element in the order of the structure's list, and are given only where an element's atoms differ by 0.05 e or more.", "A Bader charge is not an oxidation state: in a salt it's usually smaller, and in an alloy it also counts how the atoms share the space.", "Our own script averages the atoms' charges, and gives any maximum of the density on a bond between two like atoms of a non-metal or metalloid to those atoms.", "Electrons between the atoms, as in an electride, count as an atom's unless the density has a maximum there.", "The remaining notes are on the crystal's structure and ground state.", "r²SCAN can give a metal moments that are too large, or that the real one lacks, and can choose the wrong order."], "caution": "The crystal's structure or ground state is in some doubt; see the notes after the results.", "structure": {"cell": {"a": 3.98, "b": 6.951, "c": 11.684}, "sites": [["V", "2a", 0, 0, 0], ["V", "4i", 0, 0, 0.3166], ["V", "4j", 0.5, 0, 0.1479], ["Rh", "4h", 0, 0.2301, 0.5], ["Rh", "8l", 0, 0.2633, 0.169], ["Zn", "2d", 0.5, 0, 0.5]], "relaxed_in": "r²SCAN", "starting_structure": "a calculated one from the Alexandria database"}, "values": {"mean_charges_e": {"V": 1.09, "Rh": -0.96, "Zn": 0.3}, "charges_of_unlike_sites_e": {"V1": 0.98, "V2": 1.19, "V3": 1.04}, "mean_basin_volumes_Å3": {"V": 9.8, "Rh": 17.0, "Zn": 10.6}}, "ground_state": {"method": "r²SCAN", "program": "our DFT code", "energy_above_hull_meV_per_atom": 22, "magnetic_order": "antiferromagnetic", "kind_of_order_is_decided_in_this_method": false}, "notes_on_the_results": {"notes": ["The remaining notes are on the crystal's structure and ground state.", "The magnetic order is undecided, since the lowest states are too close to rank with confidence."]}, "run_times": {"this_property": ["Our DFT code, r²SCAN single point with Bader charges (24 atoms, 270 k-points, spin-polarised): 2.9 min on 16 vCPUs (AMD EPYC)."]}}